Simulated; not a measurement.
{"formula": "HgCdS2", "space_group": "R3m", "property": "electronic permittivity and Born charges", "method": {"name": "HSE06 perturbation theory, with the ions held, on the structure from r²SCAN+rVV10", "program": "dft", "known_error": "In our tests of HSE06 on 19 crystals without moments, the electronic permittivity was typically 2% from the measured one, and at worst 35% too low."}, "notes": ["The indices and the reflectance, at normal incidence, hold well below the gap and above the vibrations, and the polarisability is by Clausius and Mossotti's relation. A single permittivity is a mean over directions, and the single index and the reflectance follow from the mean electronic permittivity. The principal indices are listed lowest first, and the birefringence is their spread.", "Tensors have x along a and y in the plane of a and b, and a Born tensor is that of the atom at its site's listed position, with a row for each direction of the field. An element's sites are numbered in the structure's order.", "The structure's stability wasn't tested in HSE06.", "The values leave out spin–orbit coupling."], "caution": "Some of these results are doubtful; see the notes after them.", "values": {"electronic_permittivity": 6.45, "refractive_index": 2.54, "principal_refractive_indices": [2.513, 2.553, 2.553], "birefringence": 0.04, "reflectance_below_the_gap": 0.189, "electronic_polarisability_Å3_per_formula_unit": 15.6, "electronic_permittivity_tensor": [[6.52, 0, 0], [0, 6.52, 0], [0, 0, 6.31]], "born_charges_e": [{"site": "Hg", "mean": 2.68, "tensor": [[2.78, 0, 0], [0, 2.78, 0], [0, 0, 2.48]]}, {"site": "Cd", "mean": 2.26, "tensor": [[2.19, 0, 0], [0, 2.19, 0], [0, 0, 2.41]]}, {"site": "S1", "mean": -2.31, "tensor": [[-2.24, 0, 0], [0, -2.24, 0], [0, 0, -2.47]]}, {"site": "S2", "mean": -2.62, "tensor": [[-2.73, 0, 0], [0, -2.73, 0], [0, 0, -2.41]]}]}, "structure": {"cell": {"a": 4.156, "c": 20.303}, "sites": [["Hg", "3a", 0, 0, 0], ["Cd", "3a", 0, 0, 0.4991], ["S", "3a", 0, 0, 0.1258], ["S", "3a", 0, 0, 0.624]], "relaxed_in": "r²SCAN+rVV10", "starting_structure": "a calculated one from the Alexandria database"}, "ground_state": {"method": "r²SCAN+rVV10", "program": "dft", "energy_above_hull_meV_per_atom": 25, "magnetic_order": "none"}, "notes_on_the_results": {"notes": ["Where the gap without exact exchange is narrow or closed, as it is here, HSE06's electronic permittivity can be far off.", "The remaining notes are on the crystal's structure and ground state.", "In r²SCAN+rVV10, a gap as narrow as this crystal's is often half the real one, or less."]}, "run_times": {"this_property": ["HSE06 single point (4 atoms, 108 k-points): 25 s on 16 vCPUs (Intel Xeon).", "HSE06 DFPT permittivity and Born charges with their ground state (4 atoms, 108 k-points, 864-point k-mesh for the field's response in a reduced basis, 2,048-point k-mesh for the sum of the electric susceptibility, 3×3×3 k-mesh for the exact exchange in that response): 3.3 min on 32 vCPUs (Intel Xeon).", "Together these used 1.9 vCPU-hours."]}}